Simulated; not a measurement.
{"formula": "NiMnO2(OH)", "space_group": "Cmc2_1", "property": "altermagnetism and spin splitting", "method": {"name": "r²SCAN+U (U = 2.4 eV on Ni and 1.7 eV on Mn)", "program": "dft", "known_error": "Its classing of a given order agreed with a second analysis for all 137 antiferromagnets in our tests, so it is as sure as the calculated order and structure."}, "notes": ["These values belong to the calculated collinear order, which may well not be the real one, and another order would have others.", "The remaining notes are on the crystal's structure and ground state.", "In our tests on oxides, the gap in r²SCAN with a U missed measured ones by 0.5 eV on average, and was about as often too wide as too narrow.", "r²SCAN+U can choose the wrong magnetic order, or give one to a crystal that really has none."], "caution": "The crystal's structure or ground state is in some doubt; see the notes after the results.", "structure": {"cell": {"a": 2.866, "b": 14.623, "c": 5.281}, "sites": [["Ni", "4a", 0, 0.0015, 0], ["Mn", "4a", 0, 0.3058, 0.2631], ["O", "4a", 0, 0.1059, 0.7443], ["O", "4a", 0, 0.2735, 0.8611], ["O", "4a", 0, 0.4481, 0.7519], ["H", "4a", 0, 0.38, 0.7771]], "relaxed_in": "r²SCAN+U (U = 2.4 eV on Ni and 1.7 eV on Mn)", "starting_structure": "a calculated one from the Materials Cloud three-dimensional crystals database, as copied in the data set Massive Atomic Diversity"}, "values": {"is_altermagnet": false, "largest_spin_moment_within_a_sphere_μB": 3.3, "best_other_order_less_best_altermagnet_meV_per_magnetic_atom": -14}, "ground_state": {"method": "r²SCAN+U", "program": "dft", "energy_above_hull_meV_per_atom": 0, "magnetic_order": "antiferromagnetic"}, "notes_on_the_results": {"notes": ["In the calculated order, spins are parallel out to 2.64 Å, and opposed in all of the Mn–Mn pairs at 2.87 Å and in all of the Ni–Ni pairs at 2.87 Å. The real crystal's pattern can be another.", "It isn't an altermagnet, since a translation takes one spin's atoms to the other's, which makes the two spins' bands the same at every k-point. Of the orders that were searched, the best altermagnet lies 14 meV per Ni or Mn atom higher. That compares the best order of each sort on the structure and k-points of the search's rougher runs, and so leaves out what each gains by relaxing.", "The remaining notes are on the crystal's structure and ground state.", "In its magnetic order, a distortion shifts atoms by up to 0.01 Å, which is averaged out in the structure that is given."]}}